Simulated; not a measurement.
{"formula": "Zr6CO", "space_group": "P-31c", "property": "surface energy and work function", "of": {"face": "(1 0 -1 1)", "terminations": ["Zr, with Zr at 0.33 Å, Zr at 0.73 Å and Zr at 1.12 Å beneath it as cut", "Zr, with O at 0.18 Å beneath it as cut"]}, "method": {"name": "r²SCAN on a slab", "program": "dft", "known_error": "In our r²SCAN tests, work functions were 0.2 eV too low on average and up to 0.7 (37 faces of 16 crystals), and five elements' mean surface energies within 21% of measurement; compounds' are untested."}, "notes": ["The surface stress is rough: in our test on one face of a metal, it went from 0.8 to 1.9 N/m with the mesh and the thickness.", "The cut breaks 40.6 Zr–Zr (3.19 to 3.42 Å), 6.0 Zr–O (2.29 Å) and 1.5 Zr–C (2.28 Å) bonds per nm², for the two new faces together.", "The slab's two sides differ, so its energy and stress are their means, and any pair of numbers is in the order of the terminations.", "The slab is bare and stoichiometric. A learned potential (PET-OMat) chose its cut and starting positions, from which r²SCAN relaxed it, with its middle held. A reconstruction may have been missed, and no other thickness was tried."], "structure": {"cell": {"a": 5.696, "c": 10.587}, "sites": [["Zr", "12i", 0.0146, 0.3362, 0.1242], ["C", "2c", "1/3", "2/3", 0.25], ["O", "2b", 0, 0, 0]], "relaxed_in": "r²SCAN", "starting_structure": "a calculated one from the Alexandria database", "slab": {"atoms": 48, "thickness_A": 13.4, "surface_cell": {"a": 5.7, "b": 12.02, "gamma": 76.3}}}, "values": {"mean_surface_energy_J_per_m2": 1.91, "work_function_eV": [3.18, 3.3], "mean_tensile_surface_stress_averaged_over_directions_N_per_m": 1.6, "outer_atoms_move_out_from_slab_middle_A": [{"Zr": -0.19}, {"Zr": -0.19}]}, "ground_state": {"method": "r²SCAN", "program": "dft", "energy_above_hull_meV_per_atom": 40, "magnetic_order": "none"}, "notes_on_the_results": {"notes": ["Another cut of this face gives 1.92 J/m², as the mean of its two sides."]}, "run_times": {"this_property": ["The learned potential PET-OMat, first guess at the structure, which DFT may not use (16 atoms): 10 s on 4 vCPUs (AMD EPYC).", "The learned potential PET-OMat, screening and relaxations of candidate slabs, 3 runs (at most 112 atoms): from 58 s (1 face) to 3.9 min (14 faces) on 16 vCPUs, summing to 6.0 min.", "r²SCAN relaxation in a fixed cell, 6 runs (cell with vacuum): from 16 s (16 atoms, 49 k-points, 5 steps) to 3.3 min (48 atoms, 21 k-points, 8 steps) on 16 vCPUs (Intel Xeon), summing to 14 min.", "r²SCAN single point, 10 runs: from 20 s (16 atoms, 100 k-points, cell with vacuum) to 3.3 min (48 atoms, 50 k-points, cell with vacuum) on 16 vCPUs (Intel Xeon), summing to 18 min.", "Together these used 10 vCPU-hours.", "These runs were for 6 cuts of its faces together."]}}